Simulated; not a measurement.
{"formula": "KTl3Pu2Se6", "space_group": "C2/m", "property": "electric field gradients and quadrupole couplings", "method": {"name": "r²SCAN+rVV10", "program": "dft", "known_error": "In our tests on 74 crystals, none a known magnet or with a U, 83 quadrupole couplings lay typically 10% from the measured ones, but small ones can be far off, and in four salts with nearly degenerate d orbitals Fe's Mössbauer splittings were mostly 1.6 to 3 times too large."}, "notes": ["The gradients are for atoms at rest. Vzz is the tensor's principal value of largest size. A coupling is the size of eQVzz/h, for the isotope's tabulated quadrupole moment Q (Stone, IAEA, INDC(NDS)-0833, 2021). A site's number counts its element's sites in the structure's order.", "Spin–orbit coupling is left out, which can move the gradients at and beside Tl and Pu. In our tests it moved some heavy elements' by next to nothing, and Bi's in Bi₂Se₃ by over half.", "We haven't compared a gradient at Tl1 and Tl2 with measurement, so the known error doesn't cover it.", "The gradients are those of the magnetic state, whose order, uneven filling of the orbitals or slight distortion can give a site a gradient or an asymmetry that the structure's symmetry forbids. Where it makes a site's atoms differ, the largest is given. An NQR line leaves out the hyperfine field of that order, which would split it.", "The remaining notes are on the crystal's structure and ground state.", "A partly filled 5f shell has several states in r²SCAN, and a calculation can end in one that is up to 0.1 eV per atom above the lowest, with another gap and another ranking of the magnetic orders.", "r²SCAN puts the filled 5f levels of plutonium too high and the empty ones too low, so the real gap may be much wider than r²SCAN's.", "r²SCAN+rVV10 can choose the wrong magnetic order, or give one to a crystal that really has none."], "caution": "Some of these results are doubtful; see the notes after them.", "values": {"sites": {"K": {"Vzz_1e21_V_per_m2": 1.52, "asymmetry": 0.94, "Vzz_axis": "at 75° to its shortest bond (to Se)", "isotope": "39K", "quadrupole_coupling_size_MHz": 2.22, "highest_NQR_line_MHz": 1.26}, "Tl1": {"Vzz_1e21_V_per_m2": 21.9, "asymmetry": 0.09}, "Tl2": {"Vzz_1e21_V_per_m2": -9.26, "asymmetry": 0.54}, "Pu": {"Vzz_1e21_V_per_m2": null}, "Se1": {"Vzz_1e21_V_per_m2": 3.33, "asymmetry": 0.52}, "Se2": {"Vzz_1e21_V_per_m2": 2.98, "asymmetry": 0.05}, "Se3": {"Vzz_1e21_V_per_m2": -9.62, "asymmetry": 0.07}}}, "structure": {"cell": {"a": 19.442, "b": 4.275, "c": 8.978, "beta": 104.54}, "sites": [["K", "2a", 0, 0, 0], ["Tl", "2c", 0, 0, 0.5], ["Tl", "4i", 0.3429, 0, 0.1704], ["Pu", "4i", 0.3284, 0, 0.6687], ["Se", "4i", 0.1769, 0, 0.1229], ["Se", "4i", 0.1758, 0, 0.5547], ["Se", "4i", 0.4716, 0, 0.7248]], "relaxed_in": "r²SCAN+rVV10", "starting_structure": "a calculated one from the Alexandria database"}, "ground_state": {"method": "r²SCAN+rVV10", "program": "dft", "energy_above_hull_meV_per_atom": 49, "magnetic_order": "antiferromagnetic"}, "notes_on_the_results": {"notes": ["In 10²¹ V/m², Vzz comes out as +15.4 (asymmetry 0.36) at Pu. That isn't given as a value, since the f shell may be partly filled, and this calculation can't be relied on for which of its orbitals are filled.", "Where the asymmetry is near 1, Vzz's sign and axis say little.", "The remaining notes are on the crystal's structure and ground state.", "The ground state's moments on plutonium are the spins alone, without the orbital moments that spin–orbit coupling brings. The real moments on plutonium, and their order, may be quite different, or they may vanish.", "The ground state's band edges weren't searched for again with spin–orbit coupling, so its gap with that may be too wide."]}, "run_times": {"this_property": ["r²SCAN+rVV10 single point with electric field gradients (24 atoms, 144 k-points, spin-polarised): 8.6 min on 16 vCPUs (Intel Xeon)."]}}